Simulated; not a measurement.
{"formula": "Ba6BiAs2P", "space_group": "P2_1/c", "property": "refractive index and optical absorption", "method": {"name": "r²SCAN+rVV10 by independent particles, moved to HSE06's gap, without excitons, local fields, phonons or spin–orbit coupling", "program": "dft", "known_error": "In our tests on 54 crystals with direct gaps over 1.2 eV, it missed the refractive index measured below the gap by 3% on average, while Abbe numbers were about a quarter too high, and absorption near the edge was often only half the measured."}, "notes": ["If p, d or f levels of Bi form a band edge, spin–orbit coupling mixes them, which can brighten a weak or forbidden transition, though not one that parity forbids, and can shrink the spread between polarisations.", "The onsets share the error of HSE06's gap. In our tests on 56 compounds of Tl, Pb or Bi, HSE06 without spin–orbit coupling missed the measured gap by 0.5 eV on average, and was usually too wide.", "The remaining notes are on the crystal's structure and ground state.", "Without spin–orbit coupling, the gap in r²SCAN+rVV10 of a compound of Pb, Bi or Po can be far wider than the real one, as it is in PbTe and Bi₂Te₃.", "With spin–orbit coupling a gap in r²SCAN+rVV10 is usually too narrow, so it needn't be nearer the real one than the gap without."], "caution": "Some of these results are doubtful; see the notes after them.", "structure": {"cell": {"a": 8.336, "b": 8.819, "c": 14.02, "beta": 123.67}, "sites": [["Ba", "4e", 0.1339, 0.16, 0.4561], ["Ba", "4e", 0.2081, 0.7064, 0.3882], ["Ba", "4e", 0.4226, 0.109, 0.2631], ["Bi", "2a", 0, 0, 0], ["As", "4e", 0.2077, 0.0631, 0.7232], ["P", "2d", 0.5, 0, 0.5]], "relaxed_in": "r²SCAN+rVV10", "starting_structure": "a calculated one from the Alexandria database"}, "values": {"refractive_index_at_long_wavelengths": 2.81, "electronic_permittivity": 7.87, "refractive_index_at_589_nm": 3.72, "refractive_index_at_589_nm_by_polarisation": {"at 11° from a": 3.64, "at 22° from c": 3.76, "along b": 3.78}, "birefringence_at_long_wavelengths": 0.099, "birefringence_at_589_nm": 0.143, "abbe_number": null, "onset_of_direct_absorption_at_1_per_μm_eV": 1.49, "onset_above_band_gap_eV": 0.27, "onset_of_direct_absorption_at_10_per_μm_eV": 1.92, "direct_absorption_at_589_nm_per_μm": 16, "efficiency_of_an_ideal_solar_cell_0.5_μm_thick_by_direct_absorption_percent": 25.2}, "ground_state": {"method": "r²SCAN+rVV10", "program": "dft", "energy_above_hull_meV_per_atom": 106, "magnetic_order": "none"}, "notes_on_the_results": {"notes": ["Every transition is moved up by 0.27 eV, which makes the least direct gap 1.21 eV, as in HSE06. That is also its band gap.", "The transition across r²SCAN+rVV10's least direct gap, at Γ, is weak: its Kane energy 2|p|²/m is 0.06 eV, as a mean over polarisations. The first transition at that point whose mean Kane energy is 1 eV or more lies 0.20 eV higher.", "Some polarisation reaches 1 per μm at 1.45 eV, and at 1.63 eV all of them do, a spread of 0.17 eV. The first polarisation lies at 5° from c and the last nearly perpendicular to the bc plane, 86° apart.", "Up to 8 eV, the mean ε₂, smoothed by 0.1 eV, has a peak of 10 at 3.4 eV.", "Light of 589 nm lies above the direct gap, so the index there is the real part of a complex one, which we haven't tested and which can change fast with the wavelength. The mean index doesn't rise from 656 nm to 486, where it is 3.63 and 3.28, so it has no Abbe number.", "Sunlight (AM1.5G) offers 39.3 mA/cm² above the band gap of 1.21 eV, of which a film 500 nm thick on a mirror, with no reflection at its front, absorbs 30.0. With only the radiative loss of a perfect absorber with that gap, a film's efficiency would be 25.2%.", "Spin–orbit coupling, which is left out, narrows the least direct gap by 0.21 eV, and may move the onsets by as much."]}, "run_times": {"this_property": ["HSE06 single point with band energies (20 atoms, 12 k-points, bands at 8 k-points): 33 s on 32 vCPUs (AMD EPYC).", "r²SCAN+rVV10 single point with independent-particle optics (20 atoms, 40 k-points, 311 bands, k·p interpolation between the k-points): 80 s on 16 vCPUs (AMD EPYC).", "r²SCAN+rVV10 single point with independent-particle optics (20 atoms, 40 k-points, 1 k-point for the optics, 97 empty bands): 65 s on 16 vCPUs (AMD EPYC).", "Together these used 56 vCPU-minutes."]}}